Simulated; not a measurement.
{"formula": "GeSi3O8", "space_group": "P3_221", "property": "band gap under pressure", "method": {"name": "r²SCAN, from cells of slightly less and more volume with the shape and atoms relaxed, at 0 K", "program": "dft", "known_error": "In our tests of r²SCAN on nine mostly stiff crystals without moments, the gap's dE/d ln V was on average 1.0 eV from the measured one and its dE/dP 7 meV per GPa, though a soft crystal's error per GPa can be many times that."}, "notes": ["The remaining notes are on the crystal's structure and ground state.", "The gap in r²SCAN is typically 20 to 30% too narrow, by our tests."], "structure": {"cell": {"a": 9.877, "c": 5.465}, "sites": [["Ge", "3a", 0.2359, 0, "2/3"], ["Si", "3a", 0.7296, 0, "2/3"], ["Si", "6c", 0.232, 0.5026, 0.6811], ["O", "6c", 0.0582, 0.8527, 0.5585], ["O", "6c", 0.0658, 0.3701, 0.5717], ["O", "6c", 0.1408, 0.7072, 0.2306], ["O", "6c", 0.2095, 0.6407, 0.7957]], "relaxed_in": "r²SCAN", "starting_structure": "an ordered model of a disordered alloy, made by putting other elements into a structure from the Materials Project or the Crystallography Open Database and relaxing it with the learned potential PET-OMat"}, "values": {"gap_slope_with_pressure_meV_per_GPa": 61.9, "gap_slope_with_log_volume_eV": -2.56, "least_direct_gap_slope_with_log_volume_eV": -2.63, "hydrostatic_bulk_modulus_GPa": 41.4}, "ground_state": {"method": "r²SCAN", "program": "dft", "energy_above_hull_meV_per_atom": 22, "band_gap_eV": 5.74, "magnetic_order": "none"}, "notes_on_the_results": {"notes": ["With 2% less and more volume (steps of 0.02 in ln V), and the shape and atoms relaxed, the pressure changes by +0.86 and −0.80 GPa, which is a bulk modulus of 41.4 GPa. Each 1% of volume changes a by 0.38% and c by 0.24%.", "The r²SCAN gap changes by +51 meV when squeezed and by −51 meV when stretched, so dE/d ln V is −2.56 eV and dE/dP is 61.9 meV per GPa.", "The least direct gap changes by +51 meV when squeezed and by −54 meV when stretched, so its dE/d ln V is −2.63 eV and its dE/dP is 63.5 meV per GPa."]}, "run_times": {"this_property": ["r²SCAN relaxation in a fixed cell, 5 runs (36 atoms, 112 k-points): from 24 s (2 steps) to 50 s (5 steps) on 16 vCPUs (AMD EPYC), summing to 3.0 min.", "r²SCAN single point with band energies, 3 runs (36 atoms, 36 k-points, bands at 31 k-points): 19 to 24 s each on 16 vCPUs (AMD EPYC), summing to 63 s.", "Together these used 64 vCPU-minutes."]}}